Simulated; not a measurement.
{"formula": "ZrSnS3", "space_group": "Pnma", "property": "relaxed structure and ground state", "method": {"name": "LAK", "program": "VASP 6.6.1", "in_general": "The crystal is relaxed with density functional theory in VASP, a plane-wave PAW code, using LAK, a meta-GGA functional, with spin. DFT starts from a learned potential's guess (PET-MAD or PET-OMat) where that lies near the starting structure, and from the starting structure too where the guess goes far. A few collinear magnetic orders are tried wherever a moment survives, and the relaxation keeps the starting symmetry unless such an order lowers it. All this is at 0 K, for perfectly ordered crystals, without zero-point energy, spin–orbit coupling, a Hubbard U or long-range dispersion forces. VASP gives the energies, forces and stresses, and our own optimiser moves the atoms and the cell, with the stress corrected for the finite cutoff."}, "caution": "Some of these results are doubtful; see the notes after them.", "values": {"volume_Å3_per_atom": 26.47, "density_g_per_cm3": 3.84, "formation_energy_eV_per_atom": -1.303, "band_gap_eV": 1.49, "least_direct_gap_eV": 1.49, "magnetic_order": "none"}, "structure": {"cell": {"a": 9.523, "b": 3.806, "c": 14.609}, "sites": [["Zr", "4c", 0.1568, 0.25, 0.0505], ["Sn", "4c", 0.0518, 0.25, 0.6666], ["S", "4c", 0.015, 0.25, 0.8978], ["S", "4c", 0.1766, 0.25, 0.4995], ["S", "4c", 0.2698, 0.25, 0.2099]], "relaxed_in": "LAK", "starting_structure": "a measured one from the Crystallography Open Database", "before_relaxation": {"space_group": "Pnma", "cell": {"a": 9.188, "b": 3.717, "c": 13.839}, "sites": [["Zr", "4c", 0.1638, 0.25, 0.0495], ["Sn", "4c", 0.0367, 0.25, 0.6715], ["S", "4c", 0.0123, 0.25, 0.8924], ["S", "4c", 0.1682, 0.25, 0.4918], ["S", "4c", 0.2742, 0.25, 0.2166]]}}, "measured": ["Measured at 295 K: a = 9.188 Å, b = 3.717 Å and c = 13.839 Å (Meetsma et al., Acta Crystallographica C, 1993; COD 2001131). The relaxed volume is 12.0% larger. In the measured cell, the relaxed fractional coordinates put every atom within 0.16 Å of its measured place."], "notes_on_the_results": {"notes": ["Relaxed ZrSnS₃: space group Pnma, 20 atoms in the primitive cell, 26.47 Å³ per atom, 3.84 g/cm³", "Neighbours: Zr has 6 S at 2.57 to 2.62 Å [ZrS₆ octahedron, angles 86 to 95°]. Sn has 3 S (2 at 2.63 and 1 at 2.71 Å) [SnS₃ trigonal pyramid]. S1 has 3 Zr (1 at 2.61 and 2 at 2.62 Å). S2 has 2 Zr at 2.59 Å and 1 Sn at 2.71 Å. S3 has 1 Zr at 2.57 Å and 2 Sn at 2.63 Å. The shortest Zr–Sn distance is 3.77 Å, Zr–Zr 3.81 Å and Sn–Sn 3.81 Å.", "The strongest bonds, judged by their lengths, form chains, and the shortest contact between those is Sn–S at 3.40 Å.", "DFT ends in this structure both from the starting structure and from a learned potential's guess.", "Formation energy: −1.303 eV per atom, from hcp Zr (space group P6_3/mmc), grey Sn (space group Fd-3m) and orthorhombic S₈ (space group Fddd).", "Magnetism: no moments survive from a start with parallel spins.", "Band gap (LAK): 1.49 eV, direct, at a point near k = (0.22, 0, 0). Here k is in the reciprocal axes of the conventional cell.", "With the PAW file Sn_sv_GW, LAK's forces can be rough on this run's grid, so the atoms' positions and the cell may be slightly off, and with them the gap and its edges' k-points."], "on_the_method": {"caveats": ["With the PAW file Sn_sv_GW, LAK's forces can be rough on this run's grid, so the atoms' positions and the cell may be slightly off, and with them the gap and its edges' k-points."]}}, "run_times": {"this_calculation": ["VASP, LAK single point, 2 runs (20 atoms, 12 k-points, spin-polarised, light settings): 8.3 to 9.5 min each on 4 vCPUs (AMD EPYC).", "The learned potential PET-OMat, finite-difference Hessian to precondition DFT's relaxation, 4 runs (20 atoms): 10 to 18 s each on 4 vCPUs, summing to 58 s.", "VASP, LAK relaxation, 4 runs (20 atoms): from 11 min (8 k-points, 8 steps) to 32 min (12 k-points, 14 steps) on 16 vCPUs (AMD EPYC), summing to 88 min.", "VASP, LAK single point with band energies (20 atoms, 20 k-points, bands at 65 k-points): 18 min on 16 vCPUs (AMD EPYC).", "Together these used 29 vCPU-hours."]}}